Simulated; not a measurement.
{"formula": "CoPt3", "space_group": "C2/m", "property": "magnetocrystalline anisotropy and orbital moments", "method": {"name": "r²SCAN with spin–orbit coupling, in the projected form, by second variation, summed by tetrahedra", "program": "dft", "known_error": "On 20 ferromagnetic metals in our tests, given their measured structures and orders, it had the measured easy direction for 16 and the anisotropy constant within a factor of two for 10, but another order can reverse its sign. r²SCAN has no unique form for spins that can tilt. On 60 random magnets with small cells, in the DFT code but with smearing, older PAW data and coarser k-meshes, the spin–orbit part in its multicollinear form, which we trust less, differed from the projected form's by a median of 21%, and had the other sign for 6. In the projected form, second variation came within 10% of self-consistent runs for 56 of the 58 of those that had both."}, "notes": ["The anisotropy field is 2K/M, the magnetic hardness is √(K/μ₀M²), and the bound on the energy product is for a coercivity as large as that field.", "With so heavy an element, second variation can be a third off a self-consistent result.", "The anisotropy is for 0 K, and includes the dipolar energy. We haven't tested the orbital moments against measurements.", "An element's sites are numbered as they come in the structure.", "The remaining notes are on the crystal's structure and ground state.", "r²SCAN puts the magnetic metals Cr, Fe and Co too low in energy beside many of their compounds, so one that has been made can seem unstable, most of all where that element is among its competing phases.", "r²SCAN can give a metal moments that are too large, or that the real one lacks, and can choose the wrong order."], "structure": {"cell": {"a": 9.093, "b": 2.738, "c": 4.732, "beta": 100.57}, "sites": [["Co", "2a", 0, 0, 0], ["Pt", "2d", 0, 0.5, 0.5], ["Pt", "4i", 0.255, 0, 0.7556]], "relaxed_in": "r²SCAN", "starting_structure": "a calculated one from the Alexandria database"}, "values": {"anisotropy_constant_MJ_per_m3": 0.63, "anisotropy_energy_meV_per_magnetic_atom": 0.23, "easy_axis": "[−0.06 0 1]", "hard_axis": "[1 0 0.57]", "direction_is_clear_of_the_k_point_error": true, "anisotropy_field_T": 2.6, "magnetic_hardness_parameter": 1.45, "bound_on_the_energy_product_kJ_per_m3": 74, "spin_magnetisation_T": 0.61, "orbital_moments_μB": {"spins along [−0.06 0 1]": {"Co": 0.07, "Pt1": 0.06, "Pt2": 0.072}, "spins along b": {"Co": 0.041, "Pt1": 0.083, "Pt2": 0.064}}}, "measured": ["Measured on Co0.25Pt0.75 (alloy, disordered fcc, Fm-3m): magnetic anisotropy constant 0.25 MJ/m³ (perpendicular anisotropy energy, (111)-textured 200 Å-class film grown at 200 °C on Pt underlayer).", "Measured on CoPt3 (phase not stated): magnetic anisotropy constant 0.38 MJ/m³ (uniaxial perpendicular Ku, polycrystalline MBE film grown on silica at 300 C).", "Measured on CoPt3 (Pm-3m): saturation magnetisation 0.377 T."], "ground_state": {"method": "r²SCAN", "program": "dft", "energy_above_hull_meV_per_atom": 52, "magnetic_order": "ferromagnetic"}, "notes_on_the_results": {"notes": ["Spin–orbit coupling is added to the collinear state by second variation. In r²SCAN the spin moments within atomic spheres are Co 2.25, Pt1 0.32, Pt2 0.30 μB. The magnetic atoms are taken to be those of Co.", "The easiest direction is [−0.06 0 1]. Spins along b cost 0.227 meV per magnetic atom more, and along [1 0 0.57], the hardest, 0.886. The barrier between the first two is K = 0.63 MJ/m³, to within about 0.23 from the k-points and how they are summed.", "In meV per magnetic atom, the energy along b less that along [−0.06 0 1] is made of +0.217 from spin–orbit coupling in second variation with smearing, +0.033 from removing the smearing and −0.023 from the dipolar fields between the atoms (without a sample's shape). Half the change in each element's spin–orbit energy is Co +0.187, Pt −0.315. That splits what two elements cause together equally between them, and would add up to the first part if second order were exact. Here the shares add up to −0.128, which is far from it, so they are at best a rough guide to which element causes the anisotropy.", "Orbital moments are means over a site's atoms, projected on orthogonalised (Löwdin) atomic orbitals, in second variation, and positive where parallel to the atom's spin.", "The dipolar part is summed over the spin density of the run without spin–orbit coupling. It leaves out each atom's field on itself, taking an atom to be all the points that lie nearest to it. With touching spheres as the atoms, it would be −0.022 meV per magnetic atom, in place of −0.023.", "In its projected form, r²SCAN sees the spin density only along the direction that is being tested, so a tilt of the spins away from that direction has no exchange field.", "By the DFT code's own check, second variation's spin–orbit part may be off even in sign, through terms of higher order in the coupling or too coarse a k-mesh.", "The finest k-mesh has 17,280 points. The directions' energies are summed on it by tetrahedra, which have no smearing but converge more slowly with the k-mesh. The density, the spin and orbital moments and the elements' shares have a Gaussian smearing of 0.1 eV. The PAW data and the cutoff, of 627 eV, are the defaults of the DFT code.", "The remaining notes are on the crystal's structure and ground state.", "The crystal lies 52 meV per atom above another structure of this formula, a measured one (COD 1524398) in space group Pm-3m."]}, "run_times": {"this_property": ["r²SCAN single point (4 atoms, 640 k-points, spin-polarised): 32 s on 4 vCPUs (Intel Xeon).", "NumPy and SciPy, dipolar sum over the spin density: 2 s on 4 vCPUs (Intel Xeon).", "r²SCAN single point with force-theorem magnetic anisotropy, continued from the converged state, 2 runs (4 atoms, 640 k-points, spin-polarised): 3.9 min (5,120-point k-mesh for the non-self-consistent bands) and 9.0 min (17,280-point k-mesh for the non-self-consistent bands) on 4 vCPUs (Intel Xeon).", "Together these used 54 vCPU-minutes."]}}